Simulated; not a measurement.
{"formula": "Ti5TaAl4", "space_group": "P4/mmm", "property": "electric field gradients and quadrupole couplings", "method": {"name": "r²SCAN", "program": "dft", "known_error": "In our tests on 74 crystals, none a known magnet or with a U, 83 quadrupole couplings lay typically 10% from the measured ones, but small ones can be far off, and in four salts with nearly degenerate d orbitals Fe's Mössbauer splittings were mostly 1.6 to 3 times too large."}, "notes": ["The gradients are for atoms at rest. Vzz is the tensor's principal value of largest size. A coupling is the size of eQVzz/h, for the isotope's tabulated quadrupole moment Q (Stone, IAEA, INDC(NDS)-0833, 2021). A site's number counts its element's sites in the structure's order.", "Spin–orbit coupling is left out, which can move the gradients at and beside Ta. In our tests it moved some heavy elements' by next to nothing, and Bi's in Bi₂Se₃ by over half.", "The gradients are those of the magnetic state, whose order, uneven filling of the orbitals or slight distortion can give a site a gradient or an asymmetry that the structure's symmetry forbids. Where it makes a site's atoms differ, the largest is given. An NQR line leaves out the hyperfine field of that order, which would split it.", "The remaining notes are on the crystal's structure and ground state.", "r²SCAN can give a metal moments that are too large, or that the real one lacks, and can choose the wrong order."], "caution": "Some of these results are doubtful; see the notes after them.", "values": {"sites": {"Ti1": {"Vzz_1e21_V_per_m2": -1.57, "asymmetry": 0.0, "isotope": "49Ti", "quadrupole_coupling_size_MHz": 9.38, "highest_NQR_line_MHz": 2.01}, "Ti2": {"Vzz_1e21_V_per_m2": -1.28, "asymmetry": 0.0, "isotope": "49Ti", "quadrupole_coupling_size_MHz": 7.62, "highest_NQR_line_MHz": 1.63}, "Ti3": {"Vzz_1e21_V_per_m2": 0.63, "asymmetry": 0.0, "isotope": "49Ti", "quadrupole_coupling_size_MHz": 3.77, "highest_NQR_line_MHz": 0.807}, "Ta": {"Vzz_1e21_V_per_m2": 11.4, "asymmetry": 0.0, "isotope": "181Ta", "quadrupole_coupling_size_MHz": 874, "highest_NQR_line_MHz": 187}, "Al1": {"Vzz_1e21_V_per_m2": 0.15, "asymmetry": 0.0, "Vzz_axis": "along c (towards a neighbouring Al)", "isotope": "27Al", "quadrupole_coupling_size_MHz": 0.537, "highest_NQR_line_MHz": 0.161}, "Al2": {"Vzz_1e21_V_per_m2": -0.84, "asymmetry": 0.0, "Vzz_axis": "along c (along its bonds to Al and Ta)", "isotope": "27Al", "quadrupole_coupling_size_MHz": 2.97, "highest_NQR_line_MHz": 0.89}}}, "structure": {"cell": {"a": 3.333, "c": 14.855}, "sites": [["Ti", "1a", 0, 0, 0], ["Ti", "2g", 0, 0, 0.1953], ["Ti", "2g", 0, 0, 0.3973], ["Ta", "1d", 0.5, 0.5, 0.5], ["Al", "2h", 0.5, 0.5, 0.0975], ["Al", "2h", 0.5, 0.5, 0.297]], "relaxed_in": "r²SCAN", "starting_structure": "a calculated one from the Alexandria database"}, "ground_state": {"method": "r²SCAN", "program": "dft", "energy_above_hull_meV_per_atom": 89, "magnetic_order": "ferrimagnetic", "kind_of_order_is_decided_in_this_method": false}, "notes_on_the_results": {"notes": ["By Löwdin's projections, Al1's p orbital along the axis of Vzz holds 0.80 electrons, and the two across it 0.85 each on average; Al2's p orbital along the axis of Vzz holds 0.88 electrons, and the two across it 0.84 each on average. These counts move charge from anions to cations, so they compare only between sites with like neighbours, and to about 0.03 electron. In our tests an imbalance of under 0.2 electron followed the gradient poorly.", "At Ti1, Ti2, Ti3 and Ta, a coarser mesh of k-points may change the gradient by up to a quarter, or by 0.04 × 10²¹ V/m² where it is small.", "The remaining notes are on the crystal's structure and ground state.", "The magnetic order is undecided, since the lowest states are too close to rank with confidence."]}, "run_times": {"this_property": ["r²SCAN single point with electric field gradients, 2 runs (10 atoms, spin-polarised): 37 s (1,176 k-points) and 39 s (2,312 k-points) on 16 vCPUs.", "r²SCAN single point (10 atoms, 512 k-points, spin-polarised): 60 s on 4 vCPUs (AMD EPYC).", "Together these used 24 vCPU-minutes."]}}